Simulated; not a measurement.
{"formula": "KCrAlH6", "space_group": "P-6m2", "property": "magnetic ground state among collinear orders", "method": {"name": "r²SCAN", "program": "dft", "known_error": "On insulators without a U in our tests, it told rightly whether a magnet has a net moment or is an antiferromagnet in 124 of 135, missed measured ordered moments by 0.4 μB on average, and gave an order to 9 of 22 that really have none. Its competing phases and elements may have used any of our builds. Put on one zero, their energies agreed within 0.13 meV per atom in nine of ten, but about one magnetic run in fifty ended in another state."}, "notes": ["The moments are spins alone, and a site's is that within a sphere whose radius is about 0.4 of its atom's shortest bond."], "caution": "Some of these results are doubtful; see the notes after them.", "values": {"magnetic_order": "antiferromagnetic", "kind_of_order_is_decided_in_this_method": true, "net_moment_μB_per_formula_unit": 0.0, "site_moments_μB": {"Cr": [1.4, -1.4]}, "list_of_orders": [{"order": "the ground state's order (spins opposed in none of the Cr–Cr pairs at 4.53 Å and all at 5.49 Å)", "energy_meV_per_magnetic_atom": -3.7}, {"order": "parallel spins", "energy_meV_per_magnetic_atom": 0}, {"order": "spins opposed in 2/3 of the Cr–Cr pairs at 4.53 Å and all at 5.49 Å", "energy_meV_per_magnetic_atom": 18.0}, {"order": "spins opposed in 2/3 of the Cr–Cr pairs at 4.53 Å and none at 5.49 Å", "energy_meV_per_magnetic_atom": 20}]}, "structure": {"cell": {"a": 4.525, "c": 5.492}, "sites": [["K", "1a", 0, 0, 0], ["Cr", "1d", "1/3", "2/3", 0.5], ["Al", "1f", "2/3", "1/3", 0.5], ["H", "6n", 0.4892, 0.5108, 0.2899]], "relaxed_in": "r²SCAN", "starting_structure": "a calculated one from the Alexandria database"}, "ground_state": {"method": "r²SCAN", "program": "dft", "energy_above_hull_meV_per_atom": 27}, "notes_on_the_results": {"notes": ["By their coarse meshes of k-points, the list's energies can be several meV off.", "Spins are parallel out to 4.53 Å, and opposed in all of the Cr–Cr pairs at 5.49 Å and in all at 7.12 Å. The spins form alternating (001) layers, 5.5 Å apart.", "This is the lowest state found from nine collinear starts. The list's distances and energies, per Cr, are from rougher runs with fewer k-points, on the structure relaxed from parallel spins. With the full k-points, and relaxed only where that promised a gain, this state lies 3.7 meV per Cr below parallel spins. Relaxing this order promised next to no gain, so its structure is the one to which the parallel start relaxed. The list leaves out the state without moments, which lies at +575.", "Calculated moments can open a gap as narrow as this crystal's in one that is really a metal, as r²SCAN's do in TaSe₂, though a real gap may also be wider."]}}